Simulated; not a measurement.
{"step": "Mo((CH3)3CN)2(N(CH3)2)2* → Mo(CH3C(CH2)(CH3)N)((CH3)3CN)(N(CH3)2)2* + H*", "covered_by": "N(CH3)2*, 5 in the cell, or 3.0 a nm²", "face": "Mo(321)", "about": "Part of a network of reactions for the thermal atomic layer deposition of Mo on itself. The slab was cut from the crystal at rev-vdW-DF2's lattice (a = 3.149 Å), and is 8.2 Å thick, with its lowest 45% of atoms held. It has narrow (110) terraces, between close-packed steps. In rev-vdW-DF2's tests of this slab with Cl, CO and an adatom, a finer k-mesh than the energies' moved an energy of adsorption by up to 0.02 eV (0.9%), a wider cell (where the site was the same) by 0.010 eV (0.5%), and more held layers by 0.007 eV (0.4%), where the percentages are of those energies' mean size.", "method": "Plane-wave PAW DFT in our DFT code. rev-vdW-DF2 made the structures and vibrations, from starts that learned potentials proposed, and r²SCAN+rVV10, optB88-vdW and RPBE are single points on those structures. optB88-vdW is close kin to rev-vdW-DF2, so their agreement shows little. RPBE has no dispersion, so it binds large fragments too weakly, to the slab and to each other. A star marks what is adsorbed. Energies are electronic, with no zero-point energy unless they say so. PET-MAD ran with D3 dispersion. The slab is Mo99, with its lowest 45 atoms held, in a cell of 1.67 nm² by 27.5 Å, with a dipole correction. Its k-mesh is 2×2 shifted for structures and 2×2 shifted for energies, which are extrapolated from a Gaussian smearing of 0.2 eV. Each energy had a search for lower electronic states. rev-vdW-DF2's also tested for a magnet, and the other methods have spin only where it found one. In a bond or a structure the slab's atoms are marked (s) and the layer's (l), and z is from the slab's highest atom under the layer alone. Atoms count as bonded within 1.22 times the sum of their covalent radii plus 0.1 Å, and hollows of different stacking aren't told apart. Wavenumbers are with the slab held still, so by the reduced mass the stretch of a bond to one of its atoms is too low, by up to about half where that atom is much the lighter. The layer is held still too, so the stretch of a heavy atom's bond to one of its light atoms can be several times too low. The layer's copies are spectators, and whatever the equation names is added to them. Every structure has that same count, which stay whole on the slab but are arranged anew, and its energy is taken against the layer alone, as its own search arranged it, which needn't be the lowest way. What is added can squeeze the spectators into the rest of a small cell, which can cost more than on a wide face at this coverage. Only a metal atom that is added, bare or in a complex, may bond to spectators, and not if one of its ligands is their like. Any other bond to one counts as another species, and so as another step. Whether such a layer would form, or last at a process's temperature, isn't tested here. Each reactant and product is at its lowest found, in a cell of its own with the whole layer. But Mo((CH3)3CN)2(N(CH3)2)2* was sought by landing the free molecule, so a lower form may lie behind a barrier. A path may pass through such a form, and the values still count from the given one.", "the_layer_alone_in_rev-vdW-DF2": {"copies_by_their_bonds": {"N to 2 Mo": 5}}, "search": "The learned potential PET-MAD began 18 scans and 40 guesses with the bonds half made, tried tops in 80 further arrangements of the spectators, and refined the lowest. A further search put DFT's top on the clean face among the spectators. DFT tried only the lowest few paths, and a lower one may exist. Moves between sites, of the spectators too, are taken to be faster than the step.", "known_errors": ["Against 15 barriers of small molecules on Ru, Rh, Ir and NiAl, derived from measurements (three are those of functionals that match molecular beams, one of them RPBE), the mean absolute error was 0.41 eV (46% of the mean size) in rev-vdW-DF2, 0.50 (55%) in r²SCAN+rVV10, 0.35 (39%) in optB88-vdW and 0.16 (18%) in RPBE. On average rev-vdW-DF2 put the 7 from the gas 0.56 eV (77%) too low, the 5 splittings on the surface 0.29 eV (31%) too low and the 3 recombinations 0.28 eV (22%) too high. In rev-vdW-DF2, 29 differences between them of over 0.2 eV (0.87 on average) were 58% off, and 86% had the right sign. So rev-vdW-DF2 missed our pass mark (0.2 eV and 25%, with differences under 50% off and 85% right in sign). RPBE met it. Trends between faces are barely tested. No measured case had a halogen, a precursor or a large ligand, or was on Mo or a silicide.", "In all 26 whole reactions that were checked against tabulated enthalpies (of metal halides, carbonyls and RuO₄), all four methods put the way from the gaseous precursor to the film too far uphill, by a mean 1.6 to 1.9 eV a molecule (47% to 57% of the mean size). Their spread doesn't show this error, and how it's shared among the steps is unknown.", "That check is of clean faces. Among spectators only two values were checked, water's binding among O on Ru and CO's barrier to burning among O on Rh (with 0.44 of a layer, against the measured 0.5), and the mean absolute error was 0.18 eV (20% of the mean size) in rev-vdW-DF2, 0.33 (37%) in r²SCAN+rVV10, 0.18 (21%) in optB88-vdW and 0.27 (30%) in RPBE. These are too few for a pass.", "A lower arrangement may exist. A fragment that is no step's reactant has seldom had such a start.", "Of 161 random states and tops on covered faces, a search twice as long from another seed found one lower by over 0.1 eV for 29 (18%), by 1.12 eV at most, and only a higher one for 25. It found one for 1 of the 2 that had none.", "In 14 random cases with no spin in the narrower cells, VASP's r²SCAN+rVV10 gave the saddles' heights over their two ends within 0.008 eV of this program's on average (1.0% of their mean size), and 0.04 eV at worst."], "outcome": "The top is a saddle that was converged on DFT's forces, with a negative curvature along its mode. DFT relaxations from its two sides gave the structures before and after it. Those could stop at 0.05 eV/Å, so either may be a shelf and no true minimum.", "top_above_the_reactants_eV": {"covered": {"rev-vdW-DF2": 0.53, "r²SCAN+rVV10": -0.09, "optB88-vdW": 0.76, "RPBE": 5.98, "range": "6.07 eV, 330% of their mean size (0.85 eV without RPBE)"}}, "top_above_the_free_molecule_eV": {"covered": {"rev-vdW-DF2": -0.07, "r²SCAN+rVV10": -0.79, "optB88-vdW": -0.13, "RPBE": 6.38, "range": "7.17 eV, 389% of their mean size (0.72 eV without RPBE)", "signs": "differ, but only by RPBE's"}}, "rates": {"about": "By transition-state theory, at kT/h over the highest in free energy of the top and the two sides, with no tunnelling, diffusion or count of equivalent paths. Where two fragments meet, a constant is per site, and is to be multiplied by both coverages. The adsorbate's atoms vibrate harmonically on a rigid slab, with imaginary modes and those under 50 cm⁻¹ raised to that, which understates the entropy of what is loosely bound. They leave out the layer's own vibrations and the entropy of its arrangements. The products apart have no energy here, so no rise to them is counted.", "°C": [200, 300, 400], "forward": {"rev-vdW-DF2_zero_point_change_to_the_top_eV": -0.07, "rev-vdW-DF2_prefactor_over_the_top_at_300_°C_per_s": "3.2e+06", "log10_rate_constant_per_s": {"rev-vdW-DF2": [1.8, 2.5, 3.0], "r²SCAN+rVV10": [8.4, 7.9, 7.6], "optB88-vdW": [-0.6, 0.5, 1.2], "RPBE": [-56.2, -45.4, -37.8], "range": [64.6, 53.3, 45.4], "range_without_RPBE": [9.0, 7.4, 6.4]}}, "from_the_gas": {"about": "Of an ideal gas that is trapped at every collision, and then either leaves or takes this step, on 15 sites a nm². It assumes a free way to where the path begins, which may be a ready hole in the layer, so the real chance may be orders of magnitude lower.", "collisions_per_site_and_s_at_10_Pa": [4500.0, 4100.0, 3700.0], "log10_chance_per_collision_if_the_way_in_is_free": {"rev-vdW-DF2": [-11.8, -12.0, -12.1], "r²SCAN+rVV10": [-4.0, -5.6, -6.7], "optB88-vdW": [-11.1, -11.4, -11.6], "RPBE": [-80.4, -68.6, -60.3], "range": [76.4, 63.0, 53.6], "range_without_RPBE": [7.8, 6.4, 5.4]}}}, "in_rev-vdW-DF2": {"apart": {"Mo((CH3)3CN)2(N(CH3)2)2*": "it lies clear of the slab"}, "along_the_path": {"before": {"eV_against_the_top_on_the_structures_mesh": -0.45, "parting_C21–H24_Å": 1.12, "bonded": "Mo to 3 Mo; N to 2 Mo (×2); C to 1 Mo; N to 1 Mo"}, "top": {"eV_against_the_top_on_the_structures_mesh": 0.0, "parting_C21–H24_Å": 1.48, "bonded": "Mo to 3 Mo; N to 2 Mo (×2); C to 1 Mo; H to 2 Mo; N to 1 Mo"}, "after": {"eV_against_the_top_on_the_structures_mesh": -0.81, "parting_C21–H24_Å": 2.39, "bonded": "Mo to 3 Mo; N to 2 Mo (×2); C to 2 Mo; H to 3 Mo; H to 1 Mo; N to 1 Mo"}}, "at_the_top": {"bonds_to_the_slab_Å": {"Mo1–Mo(s)": [2.49, 2.71, 3.06], "N15–Mo(s)": [2.07, 2.21], "C21–Mo(s)": [2.37], "H24–Mo(s)": [1.9, 2.08], "N29–Mo(s)": [2.06, 2.24], "N34–Mo(s)": [2.28]}, "own_bonds_Å": {"C2–C6": 1.54, "C6–C7": 1.53, "C6–C11": 1.53, "Mo1–N15": 2.15, "C6–N15": 1.5, "C16–C20": 1.52, "C20–C21": 1.55, "C20–C25": 1.54, "Mo1–N29": 2.05, "C20–N29": 1.49, "Mo1–N34": 2.2, "C30–N34": 1.45, "N34–C35": 1.46, "Mo1–N43": 2.01, "C39–N43": 1.45, "N43–C44": 1.45}, "bader_charge_e": -1.83, "bader_charges_e": {"Mo1": 1.33, "C2": 0.02, "C6": 0.33, "C7": 0.0, "C11": -0.0, "N15": -1.18, "C16": 0.02, "C20": 0.35, "C21": -0.27, "C25": 0.01, "N29": -1.18, "C30": 0.31, "N34": -1.11, "C35": 0.31, "C39": 0.34, "N43": -1.06, "C44": 0.33}, "work_function_eV": {"the_layer_alone": 3.42, "with_it": 3.11}, "wavenumbers_cm-1": "1097i 79 89 102 106 123 127 135 152 160 166 174 177 185 192 203 206 211 230 237 242 256 268 274 279 291 301 309 316 330 339 351 359 369 384 400 419 424 440 445 468 489 497 500 523 529 540 576 607 691 774 778 865 875 899 906 912 923 931 935 937 944 980 1005 1027 1030 1033 1040 1056 1059 1061 1100 1106 1133 1139 1143 1150 1161 1195 1205 1206 1212 1217 1323 1330 1332 1341 1352 1361 1367 1369 1378 1383 1398 1402 1405 1409 1412 1416 1419 1423 1428 1432 1436 1438 1444 1445 1447 1461 1466 1467 1470 2647 2813 2834 2857 2860 2863 2863 2901 2920 2923 2945 2948 2952 2958 2982 2994 2999 3011 3012 3017 3033 3036 3043 3044 3047 3056 3073 3097 3116", "to_the_nearest_spectators_Å": ["H23–H(l) 1.81", "H22–H(l) 1.85", "H17–H(l) 1.96"], "structure_Å": "Mo1 0.00 0.00 1.52; C2 -0.10 2.37 3.98; H3 0.75 1.90 4.50; H4 -0.85 1.60 3.81; H5 -0.52 3.12 4.67; C6 0.32 3.04 2.67; C7 1.65 3.76 2.94; H8 2.03 4.21 2.00; H9 1.51 4.56 3.68; H10 2.42 3.07 3.31; C11 -0.71 4.10 2.26; H12 -1.66 3.64 1.98; H13 -0.88 4.82 3.08; H14 -0.36 4.63 1.37; N15 0.50 2.09 1.52; C16 -3.32 2.14 2.96; H17 -3.44 2.71 2.03; H18 -4.27 2.19 3.53; H19 -2.54 2.59 3.57; C20 -3.04 0.68 2.59; C21 -4.33 0.13 1.92; H22 -5.20 0.67 2.32; H23 -4.45 -0.93 2.19; H24 -4.80 0.57 0.59; C25 -2.79 -0.11 3.89; H26 -1.88 0.21 4.40; H27 -2.73 -1.19 3.71; H28 -3.64 0.07 4.57; N29 -1.98 0.53 1.55; C30 0.47 -2.96 1.58; H31 0.64 -3.14 2.66; H32 0.26 -3.96 1.11; H33 1.37 -2.55 1.11; N34 -0.66 -2.09 1.35; C35 -1.81 -2.71 1.99; H36 -2.70 -2.09 1.86; H37 -2.01 -3.70 1.52; H38 -1.64 -2.89 3.08; C39 2.54 0.43 3.31; H40 2.42 1.15 4.14; H41 2.90 0.97 2.42; H42 3.33 -0.26 3.64; N43 1.32 -0.27 3.01; C44 0.88 -1.02 4.18; H45 0.72 -0.35 5.05; H46 -0.07 -1.54 3.99; H47 1.63 -1.78 4.49; Mo(s) -1.09 -1.62 -0.84; Mo(s) 1.14 -0.26 -0.93; Mo(s) -0.94 1.65 -0.09; Mo(s) 1.59 2.66 -0.14; Mo(s) -3.12 0.06 -0.11; Mo(s) -5.57 -1.23 -0.11; H(l) -4.80 -2.63 1.67; H(l) -7.05 0.70 2.30; H(l) -4.65 3.93 1.10"}}, "notes": ["Mo((CH3)3CN)2(N(CH3)2)2* is bound differently on the clean face (Mo to 5 Mo; N to 1 Mo (×4); C to 1 Mo; H to 1 Mo), so the two faces' values are of unlike states.", "Where a top lies below the reactants or the products, the barrier is only the rise to the higher of those.", "In RPBE the reactant lies above the free molecule at this structure, so barriers and rates from that state mean little there."], "doubts": ["The barrier to getting through the layer from the gas has no estimate here, and may be what limits this step.", "Some of these results are doubtful; see the notes after them."], "notes_on_the_results": {"doubts": ["Mo((CH3)3CN)2(N(CH3)2)2* had the program's warning on its electronic state: density in vacuum.", "In rev-vdW-DF2 1 of 6 starts of Mo((CH3)3CN)2(N(CH3)2)2* didn't stay as they were. The lowest of those became Mo((CH3)3CN)(N(CH3)2)2* + (CH3)3CN*, 0.19 eV below the given state, which may be short-lived.", "In rev-vdW-DF2 3 of 7 starts of Mo((CH3)3CN)2(N(CH3)2)2* on the clean face didn't stay as they were. The lowest of those became Mo((CH3)3CN)2(N(CH3)2)* + N(CH3)2*, 1.67 eV below the given state, which may be short-lived."]}, "run_times": ["a search for a fragment's layers with the learned potential PET-MAD (216 atoms): 6,592 s on 16 vCPUs (Intel Xeon).", "anneals by molecular dynamics, and relaxations with a learned potential, and not DFT (144 atoms): 97 s on one shared H100.", "relaxations with a learned potential, and not DFT (144 atoms): 2 s on one shared H100.", "rev-vdW-DF2 relaxation of a slab in our DFT code, 4 runs (144 atoms): 239 to 516 s each on 16 vCPUs (AMD EPYC, Intel Xeon).", "rev-vdW-DF2 single point on a slab in our DFT code, with a search for lower electronic states, 3 runs (144 to 191 atoms): 69 to 942 s each on 16 vCPUs (AMD EPYC).", "a search for a fragment's poses with the learned potential PET-MAD (146 atoms): 4,624 s on 16 vCPUs (Intel Xeon).", "a search for a step's saddles with the learned potential PET-MAD, 3 runs (146 to 191 atoms): 1,262 to 3,076 s each on 16 vCPUs (AMD EPYC, Intel Xeon).", "a search for a fragment's poses among spectators with the learned potential PET-MAD (191 atoms): 3,118 s on 16 vCPUs (AMD EPYC).", "rev-vdW-DF2 search for a saddle and its ends in our DFT code, with the learned potential PET-MAD choosing the steps, 2 runs (191 atoms): 2,474 to 3,049 s each on 16 vCPUs (Intel Xeon).", "r²SCAN+rVV10 single point on a slab in our DFT code, with a search for lower electronic states, 2 runs (144 to 191 atoms): 321 to 340 s each on 16 vCPUs (AMD EPYC).", "optB88-vdW single point on a slab in our DFT code, with a search for lower electronic states, 2 runs (144 to 191 atoms): 115 to 136 s each on 16 vCPUs (Intel Xeon).", "RPBE single point on a slab in our DFT code, with a search for lower electronic states, 2 runs (144 to 191 atoms): 98 to 100 s each on 16 vCPUs (Intel Xeon).", "rev-vdW-DF2 force constants of an adsorbate by finite differences in our DFT code, 8 runs (191 atoms): 1,282 to 2,995 s each on 16 vCPUs (AMD EPYC, Intel Xeon)."]}